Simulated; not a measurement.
{"formula": "ScAgGa4", "space_group": "Immm", "property": "orbital make-up of the electronic states", "method": {"name": "r²SCAN, with Löwdin's projections of the states", "program": "our DFT code", "known_error": "In our tests on 61 crystals, our DFT code and VASP agreed within 0.05 eV on a centre and 1 point on a share nine times in ten, but another choice of orbitals often changes a share by 10 to 60% of itself, and typically moves a centre by 0.1 eV, or by 0.3 for an early metal's d and 0.7 for a metal's p."}, "notes": ["Our DFT code projects the states on free atoms' orbitals, made orthogonal by Löwdin's method, and our own script averages over energy, so counts and shares are approximate.", "A shell's centre is the mean energy of the middle 80% of its filled states, over all its element's atoms, and its marks are the means around their 10% and 90% points. Its count includes its share of the bonds, so a formally empty shell has one too.", "Energies are from the Fermi level, and states are counted down to −12 eV, or −17 for Sc 3d, Ga 4s and Ga 4p. A shell may have gaps between its marks, so its centre is a mean and needn't be a level. Weight in a distant band can pull a mark far out, and the centre too.", "Densities of states are of both spins, and are converged to about 5%, except beside narrow peaks and in dips. Those at the Fermi level are averaged over about 0.1 eV, so beside a steep edge they take in its tail.", "The rest of the states lies in shells that aren't named, such as most elements' outer s, or in no orbital, as between the atoms. Most metals' empty p shells aren't projected on, so their neighbours' counts and shares take in part of that weight.", "The d shell of Sc is wide enough to take in part of the neighbours' states, so its weight in the filled states and at the Fermi level can be too high."], "values": {"filled_shells": {"Sc 3d": {"electrons_per_atom": 2.0, "centre_eV": -1.84, "lower_mark_eV": -6.3, "upper_mark_eV": -0.2}, "Ag 4d": {"electrons_per_atom": 9.8, "centre_eV": -5.11, "lower_mark_eV": -6.1, "upper_mark_eV": -3.8}, "Ga 4s": {"electrons_per_atom": 1.1, "centre_eV": -6.49, "lower_mark_eV": -9.8, "upper_mark_eV": -1.8}, "Ga 4p": {"electrons_per_atom": 2.2, "centre_eV": -3.67, "lower_mark_eV": -8.3, "upper_mark_eV": -0.7}}, "states_at_the_fermi_level_per_eV_per_atom": 0.32, "mean_states_per_eV_per_atom_in_ranges_from_the_fermi_level": {"−1.5 to 0 eV": 0.43, "−0.3 to 0 eV": 0.39, "0 to 0.3 eV": 0.26, "0 to 1.5 eV": 0.33}, "shares_at_the_fermi_level_percent": {"Ga 4p": 44, "Sc 3d": 37, "Ga 4s": 9, "Ag 4d": 3, "the rest": 7}, "states_at_the_fermi_level_per_eV_per_atom_of_its_element": {"Sc 3d": 0.71, "Ag 4d": 0.058, "Ga 4s": 0.044, "Ga 4p": 0.22}}, "structure": {"cell": {"a": 4.185, "b": 6.015, "c": 8.327}, "sites": [["Sc", "2a", 0, 0, 0], ["Ag", "2d", 0.5, 0, 0.5], ["Ga", "8l", 0, 0.2545, 0.3348]], "relaxed_in": "r²SCAN", "starting_structure": "a calculated one from the Alexandria database"}, "ground_state": {"method": "r²SCAN", "program": "our DFT code", "energy_above_hull_meV_per_atom": 84, "magnetic_order": "none"}, "notes_on_the_results": {"notes": ["Within 1.5 eV of the Fermi level the density of states, per eV and atom and averaged over about 0.1 eV, is highest (0.59) at the upper end of that range. Within 1.5 eV of the Fermi level it is lowest (0.24) at +0.30 eV."]}, "run_times": {"this_property": ["Our DFT code, r²SCAN single point with density of states (6 atoms, 10×10×10 k-mesh, 19×19×19 k-mesh for the density of states): 28 s on 16 vCPUs (AMD EPYC)."]}}